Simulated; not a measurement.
{"material": "amorphous La₀.₆B₀.₄O₁.₅ on monolayer WS₂", "family": "amorphous insulators on monolayer channels", "design": {"channel": "WS2", "host": "La", "guest": "B", "share": 0.4, "nitrogen": 0}, "what": "one periodic stack of amorphous La₀.₆B₀.₄O₁.₅ and monolayer WS₂, with two interfaces", "formula": "La28W12B18H8O73S24", "method": "A stack is periodic, with one perfect trigonal prismatic sheet of 12 formula units between the two faces of a film of the insulator. The film was melted and quenched alone by the learned potential PET-MAD, with every mass set to 25 u, and four hydrogens on each face, which extra anions balance (two H₂O in an oxide). Restraints kept it within 21 Å, the anions apart, and each hydrogen on an anion near its face. That potential, with D3's dispersion, laid the sheet on the film and set the stack's height. Then r²SCAN+rVV10 relaxed its atoms for up to about eight steps at Γ, and r²SCAN at one other k-point lined up the sheet and the film's middle by the potentials at their atoms. The insulator's edges are medians over 6 cells of the glass alone, which PET-MAD quenched and r²SCAN relaxed. They are from PBE0 with 1/ε∞ of exact exchange, in one snapshot of PET-MAD's zero-point and 300 K vibrations. The sheet is cut from the 2H crystal, as r²SCAN+rVV10 relaxes that. Its edges are the free sheet's in HSE06, each moved as spin–orbit coupling moves r²SCAN's. The code is our DFT code, but for the crystal, the spin–orbit shifts and the glass's ε∞, which are VASP's.", "check_against_measurements": {"summary": "This method failed its check, against 20 barriers for holes by photoemission on MoS₂ and WS₂ of one or more layers. A change of insulator was 1.31 eV off (root mean square), where 0.5 was allowed and predicting no change gives 1.28. The values were 1.0 eV off, and the worst, one each of TiO₂ and ZnO, 2.5 eV. Three changes of channel on silica were 0.95 eV off, against 0.57. Six conduction edges by internal photoemission were from 0.4 eV too low to 1.4 eV too high. These figures are from before hydrogen was tethered to the anions in the melt. The channel's gap, which the barrier for electrons subtracts, is unchecked, as are the density, the permittivity and the bonds.", "properties": {}}, "caveats": ["The barriers rest on the dipoles of the film's faces, which the potential and the assumed amount of hydrogen set, and the standard errors leave that out. The potential feels no long-range field, and nothing keeps a film unpolarised. So a stack's barriers are for the film's middle, between faces whose own can differ by 2 eV. An insulator that is grown on a sheet may meet it quite differently, and its screening of the sheet's gap isn't included.", "A stack has a gap if r²SCAN gives it over 0.3 eV at its one k-point. The others are averaged in, and the mean is unsound if they are the majority.", "By our own rule, a cell is partly crystallised if its cations' strongest Bragg peak is over half a perfect crystal's. Glassy ones have 0.15 to 0.4 of it, and some lie between.", "The hybrid's gaps of these glasses can miss those of real films by about 2 eV either way. Silica's is 9.9 eV against a measured 8.9 (Afanas'ev and Stesmans, 2000).", "The quick quench leaves defects in some films, such as molecules of water, or silicon with under four anions."], "this_stack": {"electron_barrier_ev": 3.368, "hole_barrier_ev": 0.947, "r2scan_gap_at_one_k_point_ev": 1.991}, "mean_of_all_stacks": {"electron_barrier_ev": 3.421, "hole_barrier_ev": 0.895, "percent_with_a_gap": 100.0}, "partly_crystallised": false, "strongest_bragg_peak_of_the_cations": 0.22, "closest_pair_across_without_hydrogen": {"atoms": "S–B", "angstrom": 2.86}, "hydrogens_on_no_anion": 0, "oxygens_with_two_or_more_hydrogens": 1, "quench_ps": 15.0, "structure_from_learned_potential": {"lattice_angstrom": [[10.97, 0.0, 0.0], [-5.485, 9.5, 0.0], [0.0, 0.0, 25.275]], "sites_fractional": [["W", 0.1791, 0.6744, 0.0419], ["S", 0.8462, 0.3398, 0.9794], ["S", 0.8456, 0.3396, 0.1029], ["W", 0.3461, 0.0073, 0.041], ["S", 0.0126, 0.6735, 0.9793], ["S", 0.0119, 0.6736, 0.1033], ["W", 0.1799, 0.1722, 0.0403], ["S", 0.8451, 0.8394, 0.9793], ["S", 0.8462, 0.8401, 0.1035], ["W", 0.346, 0.5074, 0.0421], ["S", 0.0118, 0.1726, 0.9797], ["S", 0.014, 0.1737, 0.1012], ["W", 0.5122, 0.8409, 0.0418], ["S", 0.1806, 0.5093, 0.9809], ["S", 0.1787, 0.5064, 0.1037], ["W", 0.5139, 0.3397, 0.0406], ["S", 0.1789, 0.0058, 0.9787], ["S", 0.1796, 0.0078, 0.1028], ["W", 0.68, 0.6734, 0.0416], ["S", 0.3468, 0.3417, 0.9793], ["S", 0.3462, 0.3388, 0.102], ["W", 0.8451, 0.0053, 0.0412], ["S", 0.5121, 0.674, 0.9808], ["S", 0.5137, 0.6744, 0.1039], ["W", 0.6782, 0.1732, 0.041], ["S", 0.3459, 0.84, 0.9795], ["S", 0.3461, 0.8417, 0.1035], ["W", 0.8462, 0.5069, 0.0411], ["S", 0.5126, 0.1731, 0.9786], ["S", 0.5123, 0.174, 0.1029], ["W", 0.0126, 0.8402, 0.0412], ["S", 0.6804, 0.5074, 0.9793], ["S", 0.6788, 0.5058, 0.103], ["W", 0.0129, 0.3409, 0.0414], ["S", 0.6798, 0.0064, 0.9793], ["S", 0.6799, 0.0086, 0.1028], ["B", 0.7074, 0.9491, 0.6513], ["O", 0.0984, 0.1976, 0.641], ["O", 0.1642, 0.6577, 0.7973], ["La", 0.2603, 0.1011, 0.6339], ["La", 0.6513, 0.3808, 0.5299], ["O", 0.7681, 0.9595, 0.2152], ["La", 0.3636, 0.4437, 0.8524], ["B", 0.2979, 0.5921, 0.4027], ["O", 0.698, 0.5943, 0.4633], ["O", 0.2424, 0.6604, 0.5499], ["La", 0.4297, 0.8419, 0.6145], ["O", 0.4164, 0.208, 0.5604], ["La", 0.7904, 0.7492, 0.7142], ["O", 0.3755, 0.2569, 0.3127], ["O", 0.1278, 0.0238, 0.4063], ["O", 0.6817, 0.0025, 0.6066], ["La", 0.6597, 0.1468, 0.4292], ["O", 0.9166, 0.012, 0.8488], ["O", 0.022, 0.4568, 0.4436], ["O", 0.6643, 0.3797, 0.4246], ["O", 0.2071, 0.3283, 0.2145], ["O", 0.8762, 0.3995, 0.3199], ["O", 0.2564, 0.2748, 0.783], ["O", 0.1337, 0.8106, 0.3241], ["La", 0.925, 0.1131, 0.5687], ["O", 0.3432, 0.5942, 0.7911], ["O", 0.5977, 0.8702, 0.686], ["O", 0.9134, 0.5409, 0.5058], ["O", 0.946, 0.209, 0.2133], ["O", 0.8523, 0.1442, 0.3959], ["O", 0.4932, 0.4795, 0.2163], ["O", 0.3262, 0.9585, 0.5581], ["O", 0.3637, 0.5954, 0.4486], ["O", 0.7799, 0.9226, 0.7709], ["La", 0.7357, 0.538, 0.8284], ["B", 0.4182, 0.0916, 0.5405], ["La", 0.6795, 0.7557, 0.3899], ["O", 0.3943, 0.8317, 0.7749], ["O", 0.5213, 0.1139, 0.5049], ["La", 0.6168, 0.0356, 0.7565], ["O", 0.1224, 0.3684, 0.8718], ["O", 0.1708, 0.0557, 0.7394], ["O", 0.4606, 0.6255, 0.6181], ["O", 0.8397, 0.9701, 0.6611], ["La", 0.6213, 0.375, 0.6965], ["O", 0.7419, 0.3646, 0.6146], ["O", 0.3719, 0.9825, 0.6745], ["La", 0.392, 0.5126, 0.7078], ["B", 0.9245, 0.4313, 0.4817], ["O", 0.2977, 0.7121, 0.3853], ["La", 0.0314, 0.602, 0.3673], ["La", 0.037, 0.5503, 0.6002], ["O", 0.8077, 0.6027, 0.3828], ["O", 0.8435, 0.5594, 0.7377], ["O", 0.1857, 0.4369, 0.6147], ["O", 0.1185, 0.8219, 0.4483], ["B", 0.8522, 0.9054, 0.8139], ["La", 0.9866, 0.4609, 0.7521], ["O", 0.5962, 0.8971, 0.442], ["B", 0.9935, 0.8389, 0.6111], ["O", 0.3143, 0.0491, 0.2653], ["La", 0.3088, 0.4205, 0.2973], ["B", 0.1947, 0.9502, 0.4202], ["B", 0.4014, 0.1906, 0.2699], ["O", 0.3341, 0.991, 0.4094], ["O", 0.0309, 0.0685, 0.2143], ["La", 0.0756, 0.2501, 0.4218], ["La", 0.6589, 0.391, 0.3189], ["O", 0.556, 0.5231, 0.5613], ["La", 0.1956, 0.8421, 0.732], ["O", 0.5967, 0.6162, 0.8747], ["O", 0.1215, 0.3684, 0.7036], ["O", 0.1389, 0.6488, 0.679], ["La", 0.8405, 0.1766, 0.3077], ["La", 0.674, 0.729, 0.2507], ["B", 0.559, 0.5843, 0.6087], ["O", 0.5812, 0.5357, 0.7574], ["B", 0.1286, 0.3339, 0.6508], ["B", 0.6356, 0.87, 0.4926], ["O", 0.6304, 0.05, 0.8507], ["O", 0.7845, 0.5904, 0.2587], ["O", 0.5209, 0.2743, 0.2412], ["O", 0.116, 0.2657, 0.5124], ["O", 0.7335, 0.2262, 0.6883], ["O", 0.8993, 0.4469, 0.8473], ["O", 0.6418, 0.59, 0.6503], ["O", 0.8662, 0.7871, 0.8099], ["B", 0.3039, 0.6953, 0.7902], ["B", 0.7887, 0.2817, 0.6398], ["O", 0.3938, 0.3154, 0.6762], ["La", 0.0862, 0.9976, 0.3113], ["O", 0.0325, 0.8659, 0.6629], ["O", 0.8806, 0.2193, 0.7805], ["La", 0.8744, 0.1944, 0.8695], ["B", 0.7248, 0.5233, 0.4244], ["B", 0.5013, 0.2481, 0.8111], ["O", 0.5543, 0.5929, 0.3273], ["O", 0.8267, 0.2971, 0.4981], ["O", 0.3752, 0.1374, 0.7898], ["B", 0.897, 0.0607, 0.211], ["O", 0.61, 0.1335, 0.3372], ["O", 0.2227, 0.4716, 0.3736], ["La", 0.9233, 0.7745, 0.5024], ["O", 0.501, 0.3303, 0.8509], ["O", 0.6215, 0.2768, 0.785], ["O", 0.485, 0.796, 0.2691], ["O", 0.9084, 0.2906, 0.6202], ["O", 0.7717, 0.8935, 0.4981], ["B", 0.082, 0.2195, 0.2138], ["La", 0.9982, 0.1285, 0.7329], ["O", 0.5309, 0.8177, 0.5289], ["O", 0.8188, 0.8728, 0.3214], ["La", 0.3397, 0.8162, 0.4774], ["La", 0.3795, 0.9188, 0.322], ["O", 0.9327, 0.7061, 0.5898], ["B", 0.2686, 0.1605, 0.7711], ["La", 0.3214, 0.493, 0.5369], ["O", 0.0791, 0.211, 0.3226], ["O", 0.0243, 0.9485, 0.5757], ["H", 0.4215, 0.4435, 0.1889], ["H", 0.841, 0.5745, 0.2335], ["H", 0.5022, 0.8477, 0.2363], ["H", 0.5121, 0.3941, 0.2234], ["H", 0.984, 0.5192, 0.8639], ["H", 0.5508, 0.9894, 0.8724], ["H", 0.637, 0.7122, 0.8862], ["H", 0.1284, 0.4385, 0.8966]]}, "structure_after_r2scan": {"lattice_angstrom": [[10.97, 0.0, 0.0], [-5.485, 9.5, 0.0], [0.0, 0.0, 25.275]], "sites_fractional": [["W", 0.2184, 0.7056, 0.0415], ["S", 0.8852, 0.3723, 0.9788], ["S", 0.8854, 0.3721, 0.1029], ["W", 0.3851, 0.0393, 0.0407], ["S", 0.0523, 0.7054, 0.9788], ["S", 0.051, 0.7056, 0.1032], ["W", 0.2183, 0.2039, 0.0393], ["S", 0.8839, 0.8706, 0.9785], ["S", 0.8851, 0.8712, 0.103], ["W", 0.3846, 0.539, 0.0411], ["S", 0.0502, 0.2041, 0.9782], ["S", 0.0532, 0.2051, 0.1008], ["W", 0.5509, 0.8724, 0.0422], ["S", 0.219, 0.5403, 0.979], ["S", 0.2177, 0.5379, 0.1035], ["W", 0.5524, 0.3719, 0.0399], ["S", 0.2184, 0.0369, 0.9778], ["S", 0.2183, 0.0395, 0.1026], ["W", 0.7181, 0.7049, 0.041], ["S", 0.3854, 0.3735, 0.978], ["S", 0.3839, 0.3693, 0.1012], ["W", 0.8842, 0.0372, 0.0408], ["S", 0.5513, 0.7076, 0.9803], ["S", 0.5514, 0.7049, 0.104], ["W", 0.7179, 0.2058, 0.0409], ["S", 0.3852, 0.8717, 0.9792], ["S", 0.3842, 0.8732, 0.1038], ["W", 0.8851, 0.5389, 0.0409], ["S", 0.5519, 0.2048, 0.9781], ["S", 0.5517, 0.2062, 0.1029], ["W", 0.0516, 0.8721, 0.0406], ["S", 0.7197, 0.5397, 0.9784], ["S", 0.7176, 0.5374, 0.1029], ["W", 0.0522, 0.3724, 0.0405], ["S", 0.7169, 0.0372, 0.9795], ["S", 0.7189, 0.0407, 0.1031], ["B", 0.6918, 0.9388, 0.6543], ["O", 0.0814, 0.1861, 0.642], ["O", 0.1493, 0.6369, 0.7937], ["La", 0.2481, 0.094, 0.6329], ["La", 0.6374, 0.3665, 0.5306], ["O", 0.7657, 0.9542, 0.2164], ["La", 0.3611, 0.4357, 0.8484], ["B", 0.2899, 0.5833, 0.4033], ["O", 0.6888, 0.582, 0.4659], ["O", 0.2325, 0.6478, 0.5472], ["La", 0.4107, 0.8309, 0.6164], ["O", 0.3992, 0.1963, 0.5584], ["La", 0.7773, 0.7414, 0.7146], ["O", 0.3649, 0.2541, 0.3112], ["O", 0.1138, 0.0118, 0.407], ["O", 0.6679, 0.9998, 0.6117], ["La", 0.6433, 0.1375, 0.4265], ["O", 0.9171, 0.0117, 0.8482], ["O", 0.0081, 0.4433, 0.4449], ["O", 0.6521, 0.371, 0.4229], ["O", 0.2038, 0.3263, 0.2129], ["O", 0.8585, 0.3906, 0.3201], ["O", 0.2407, 0.257, 0.7857], ["O", 0.119, 0.7969, 0.324], ["La", 0.9073, 0.1029, 0.5703], ["O", 0.3396, 0.591, 0.7917], ["O", 0.582, 0.8555, 0.6888], ["O", 0.9021, 0.5272, 0.5081], ["O", 0.9426, 0.2047, 0.2117], ["O", 0.8414, 0.1398, 0.3954], ["O", 0.4827, 0.473, 0.215], ["O", 0.3087, 0.9465, 0.5588], ["O", 0.3621, 0.5863, 0.4475], ["O", 0.77, 0.9167, 0.7726], ["La", 0.7246, 0.5281, 0.8274], ["B", 0.4, 0.0784, 0.5395], ["La", 0.6665, 0.7438, 0.3957], ["O", 0.3804, 0.8259, 0.7792], ["O", 0.5007, 0.0976, 0.5031], ["La", 0.6067, 0.0261, 0.7582], ["O", 0.1265, 0.3905, 0.8718], ["O", 0.1595, 0.0397, 0.7426], ["O", 0.4506, 0.6194, 0.6167], ["O", 0.8246, 0.9593, 0.6633], ["La", 0.599, 0.3598, 0.6975], ["O", 0.7183, 0.3471, 0.616], ["O", 0.371, 0.9901, 0.6767], ["La", 0.3794, 0.5115, 0.705], ["B", 0.9096, 0.4166, 0.4828], ["O", 0.2887, 0.7034, 0.3867], ["La", 0.0198, 0.5897, 0.3696], ["La", 0.0338, 0.5456, 0.5979], ["O", 0.8048, 0.5995, 0.3861], ["O", 0.8304, 0.5517, 0.7364], ["O", 0.1778, 0.4265, 0.6152], ["O", 0.1102, 0.8129, 0.4491], ["B", 0.8437, 0.9004, 0.8152], ["La", 0.9586, 0.4379, 0.7492], ["O", 0.5865, 0.8913, 0.443], ["B", 0.9823, 0.8306, 0.6123], ["O", 0.3016, 0.0404, 0.2673], ["La", 0.3002, 0.4207, 0.2986], ["B", 0.1835, 0.9394, 0.4197], ["B", 0.3916, 0.1826, 0.2705], ["O", 0.3209, 0.9804, 0.4059], ["O", 0.0286, 0.0656, 0.2142], ["La", 0.0629, 0.2399, 0.4229], ["La", 0.6456, 0.3948, 0.3182], ["O", 0.5443, 0.5093, 0.5632], ["La", 0.1898, 0.8344, 0.7301], ["O", 0.5881, 0.6045, 0.8801], ["O", 0.1086, 0.3605, 0.7041], ["O", 0.1759, 0.6744, 0.6679], ["La", 0.8279, 0.1672, 0.3075], ["La", 0.66, 0.7233, 0.2559], ["B", 0.5467, 0.5744, 0.6093], ["O", 0.5599, 0.5185, 0.7611], ["B", 0.1158, 0.3238, 0.6513], ["B", 0.626, 0.8639, 0.4937], ["O", 0.6344, 0.0473, 0.8536], ["O", 0.7737, 0.5896, 0.2562], ["O", 0.5115, 0.2613, 0.2418], ["O", 0.1002, 0.256, 0.513], ["O", 0.7358, 0.2315, 0.6927], ["O", 0.8955, 0.4443, 0.845], ["O", 0.6255, 0.5804, 0.6528], ["O", 0.8495, 0.7774, 0.8127], ["B", 0.292, 0.6856, 0.7901], ["B", 0.7787, 0.2777, 0.6417], ["O", 0.3754, 0.3089, 0.6762], ["La", 0.0775, 0.9907, 0.3132], ["O", 0.0198, 0.8581, 0.6645], ["O", 0.8742, 0.2112, 0.7818], ["La", 0.8805, 0.1979, 0.8692], ["B", 0.7169, 0.5148, 0.4258], ["B", 0.4955, 0.2386, 0.813], ["O", 0.5495, 0.5745, 0.3307], ["O", 0.8084, 0.2821, 0.4978], ["O", 0.3712, 0.1306, 0.7899], ["B", 0.8943, 0.0568, 0.2116], ["O", 0.5937, 0.1022, 0.335], ["O", 0.2087, 0.4626, 0.3747], ["La", 0.9158, 0.7656, 0.5033], ["O", 0.494, 0.3161, 0.8544], ["O", 0.6173, 0.2706, 0.7869], ["O", 0.4248, 0.7179, 0.2694], ["O", 0.8987, 0.2895, 0.6207], ["O", 0.7603, 0.8808, 0.4978], ["B", 0.0787, 0.216, 0.2137], ["La", 0.9932, 0.1179, 0.7338], ["O", 0.5238, 0.8164, 0.5308], ["O", 0.799, 0.8652, 0.3247], ["La", 0.3334, 0.8112, 0.4774], ["La", 0.3645, 0.9007, 0.3203], ["O", 0.9262, 0.698, 0.591], ["B", 0.2583, 0.146, 0.7734], ["La", 0.3119, 0.4826, 0.5364], ["O", 0.0686, 0.2045, 0.3207], ["O", 0.0087, 0.9391, 0.577], ["H", 0.391, 0.425, 0.1975], ["H", 0.853, 0.5921, 0.2386], ["H", 0.4049, 0.735, 0.2336], ["H", 0.5035, 0.3934, 0.2215], ["H", 0.9853, 0.5254, 0.8543], ["H", 0.5528, 0.9826, 0.8735], ["H", 0.6281, 0.7048, 0.8773], ["H", 0.1352, 0.4756, 0.8559]]}, "definitions": "The barrier for holes is the channel's valence edge less the insulator's, and that for electrons is the insulator's conduction edge less the channel's. By our own rule, the glass's valence edge passes over one filled level for every 20 anions, which in oxides usually puts it 0.2 to 0.7 eV under the highest, and with nitrogen can put it further. Its conduction edge passes over up to as many empty levels that are spread over fewer than ten atoms.", "run_times": ["r²SCAN and HSE06 on the channel in our DFT code, 2 runs (3 to 12 atoms): 22 to 28 s each on 16 vCPUs (AMD EPYC, Intel Xeon).", "melt, quench and vibrations of the glass with PET-MAD, 6 runs (100 atoms): 2,052 to 2,520 s each on 4 vCPUs (AMD EPYC).", "r²SCAN relaxation of the glass in our DFT code, 6 runs (100 atoms): 241 to 827 s each on 16 vCPUs (AMD EPYC).", "levels of the glass in our DFT code, once with HSE06 and twice with dielectric-dependent PBE0, 6 runs (100 atoms): 228 to 467 s each on 16 vCPUs (AMD EPYC).", "melt and quench of the film with PET-MAD, 16 runs (127 atoms): 1,413 to 3,578 s each on 4 vCPUs (AMD EPYC).", "relaxation of the sheet on the film with PET-MAD and D3, 16 runs (163 atoms): 256 to 746 s each on 4 vCPUs (AMD EPYC, Intel Xeon).", "r²SCAN+rVV10 relaxation of the stack in our DFT code, 16 runs (163 atoms): 65 to 200 s each on 16 vCPUs (AMD EPYC)."]}